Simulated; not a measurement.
{"material": "amorphous SiO₂/largely crystalline HfO₂ with an oxide layer of 50% Tc and 50% Yb", "family": "dipole layers between amorphous silica and largely crystalline hafnia", "design": {"dopant": "Tc", "codopant": "Yb", "share": 50}, "added_cations_1e14_per_cm2": {"Tc": 3.63, "Yb": 3.63}, "method": "Learned potentials made this structure. NEP89 quenched the two films, and PET-MAD relaxed them, and then, with every mass set to 25 u, melted the middle of the stack at 5000 K, held it at 3200 K for 4.5 ps, cooled it to 1400 K in 9 ps and then to 100 K, and relaxed it. r²SCAN in VASP at 420 eV (PAW, Γ point, dipole correction) then relaxed it for up to 12 steps, towards 0.12 eV/Å. Atoms tagged 0 stayed where the potentials put them, and those tagged 2 moved as one body. A threshold shift is the vacuum step of a blank, which is the same stack with a layer of HfO₂, less this stack's. The learned potential is poor for open 4f shells, so it melted Lu in place of Yb, and only the DFT relaxation tells the two apart. There Yb is trivalent, with its 4f electrons held in the core, so their levels are left out of the gap. In trials with Tc alone, no chain of bonds joined the silica to the hafnia in 8 of 11 cells. The shift of such a cell is that of two separate faces with the oxide between them, and not of a bonded gate stack. Our DFT code has no PAW file of Eu, Gd or Yb with 4f in the core, so VASP calculated these cells. The undoped ones are our DFT code's.", "check_against_measurements": "This method missed its check: for six elements, differences between mean shifts were 0.32 V off, where 0.25 was allowed and predicting no change gives 0.44. That supports a large change's direction, and not its size. The other quantities are unchecked. No measured shift was compared for Tc. No measured shift was compared for Yb.", "limits": "There is no silicon channel, gate metal or fixed charge, and the layer was put at the interface by hand. The potentials have no explicit long-range electrostatics. PET-MAD's energies favour large dipoles more than r²SCAN's do, so it probably exaggerates differences between layers. The slab's free faces can set its gap. The melt's height is fixed by an assumed volume for each oxide, which the added thickness mostly repeats.", "note": "This is one small glass. Its step scatters from glass to glass by 0.6 to 1.2 V, depending on the layer, so only the mean of many is a prediction. A state's shares are of its weight inside VASP's PAW spheres, and another division would give other shares.", "zero_of_the_shifts": "The blank only adds HfO₂ to HfO₂, which should shift nothing, yet its vacuum step lies 0.26 ± 0.05 V from that of the stack with no layer, for an unknown cause. So the zero of these shifts is unsure by about that much, and those from the blank were mostly more negative than the measured ones.", "r2SCAN": {"vacuum_step_hafnia_less_silica_eV": -1.611, "slab_gap_eV": 1.658, "highest_filled_state_shares": {"O": 0.91, "Si": 0.0, "Hf": 0.07, "Yb": 0.01, "Tc": 0.01}, "lowest_empty_state_shares": {"O": 0.3, "Si": 0.0, "Hf": 0.03, "Yb": 0.08, "Tc": 0.6}, "threshold_shift_V": 0.188, "largest_force_left_eV_per_angstrom": 0.207, "dopants": {"Tc": {"effective_coordination_number": 4.12, "oxygen_bond_angstrom": 1.736, "share_of_its_oxygens_on_Si": 0.0, "share_of_its_oxygens_on_Hf": 0.33}, "Yb": {"effective_coordination_number": 6.02, "oxygen_bond_angstrom": 2.235, "share_of_its_oxygens_on_Si": 0.08, "share_of_its_oxygens_on_Hf": 0.69}}, "Si_O_Si_bridges": 47, "oxygens_on_one_Si": 2, "O_O_bonds": 0}, "structure_from_the_learned_potentials": {"cell_angstrom": [10.5, 10.5, 31.0], "elements": "O O Si O O O O O O Si Si O Si Si Si O O O Si O O O Si O O O Si Si O O Si O O O Si O Si O O Si O O O O O Si O Si O Si Si O O Si Si Si O O O O O Si O O O O Si Si O O O O Hf Hf O Hf O O Hf O Hf O O Hf Hf O Hf O Hf O O O O O O Hf O O O O O Hf O Hf O O Hf Hf O O Hf O O O O O O O O O Hf O O O O Hf O O Hf Hf Hf O O Hf O Hf Hf O O O O O Hf O O O O Yb O O O O O Tc O O O O O O Tc O Yb O O Tc O O Yb O Tc Yb", "tags": "1000010001111101010001000001111010010001110111011001110010010001001010101112121211112221212222111111221111212121222121221211221211112222222211221111111111111111111111111111", "positions_angstrom": [[5.199, 4.414, 10.268], [2.27, 1.735, 8.483], [4.449, 5.534, 6.286], [8.019, 7.15, 5.293], [8.524, 3.012, 6.517], [1.146, 7.685, 10.436], [5.318, 6.712, 5.545], [0.569, 9.319, 8.733], [6.514, 10.289, 7.783], [3.235, 0.888, 9.577], [1.839, 8.4, 11.721], [5.6, 8.588, 9.64], [0.051, 3.2, 13.635], [0.848, 0.915, 11.528], [6.81, 8.898, 8.601], [6.338, 10.37, 11.674], [5.598, 1.404, 5.92], [8.314, 9.045, 9.231], [6.651, 0.181, 6.185], [6.735, 7.722, 7.491], [9.37, 0.597, 7.937], [7.036, 9.098, 17.307], [8.494, 4.187, 7.63], [1.124, 5.967, 8.408], [9.398, 8.479, 6.984], [2.342, 7.92, 7.262], [1.857, 1.486, 6.895], [9.025, 2.537, 9.926], [4.792, 1.232, 10.067], [1.42, 4.606, 19.901], [7.669, 3.574, 12.307], [7.057, 4.287, 8.33], [1.902, 7.056, 12.723], [2.818, 5.676, 6.191], [5.484, 4.293, 8.675], [1.066, 4.476, 13.211], [4.62, 2.615, 6.418], [8.17, 0.663, 5.748], [8.886, 5.684, 7.214], [4.456, 7.811, 10.488], [0.965, 9.783, 11.975], [5.305, 6.811, 11.455], [1.88, 10.378, 6.663], [2.334, 1.113, 10.909], [10.175, 1.468, 10.469], [1.864, 6.389, 9.785], [4.791, 5.529, 7.881], [2.12, 5.419, 12.406], [4.133, 8.074, 16.969], [1.972, 9.331, 7.897], [1.638, 6.504, 6.942], [8.58, 3.709, 10.967], [0.565, 1.867, 12.806], [5.185, 5.211, 11.716], [9.27, 1.555, 6.613], [6.573, 7.714, 5.871], [3.426, 6.868, 9.64], [0.367, 1.914, 6.336], [4.869, 4.063, 5.686], [7.581, 1.656, 9.814], [4.868, 2.918, 8.02], [9.285, 6.987, 6.331], [3.149, 9.836, 8.889], [6.567, 4.791, 12.517], [9.59, 3.572, 8.658], [6.321, 9.27, 5.398], [6.314, 1.25, 10.839], [9.541, 9.507, 8.24], [3.739, 4.994, 12.504], [3.066, 2.214, 6.098], [1.765, 5.169, 10.828], [0.346, 6.641, 5.94], [2.847, 1.744, 19.325], [8.635, 9.187, 21.575], [3.695, 3.333, 20.722], [3.176, 0.72, 24.17], [9.451, 10.438, 16.876], [8.426, 9.812, 23.691], [4.898, 9.914, 21.48], [6.674, 7.407, 25.704], [0.927, 6.625, 18.016], [1.158, 8.495, 17.472], [2.9, 8.775, 21.42], [8.276, 1.746, 21.402], [10.175, 5.968, 24.181], [3.172, 4.593, 25.655], [8.429, 3.303, 25.277], [9.724, 3.301, 21.444], [4.927, 8.554, 25.275], [6.616, 5.838, 22.043], [1.427, 7.084, 23.889], [4.924, 1.838, 23.884], [4.926, 7.086, 23.886], [3.173, 9.844, 25.638], [10.424, 5.113, 17.023], [5.267, 4.221, 21.593], [6.577, 8.674, 21.82], [3.259, 0.596, 22.171], [1.131, 1.96, 17.976], [0.032, 5.835, 22.038], [10.174, 7.406, 25.704], [3.176, 5.967, 24.181], [7.464, 5.526, 19.206], [1.655, 7.162, 21.46], [4.999, 0.176, 15.764], [1.498, 1.934, 20.88], [6.675, 5.97, 24.178], [6.405, 7.144, 20.444], [10.179, 2.153, 25.698], [8.844, 3.324, 18.458], [8.426, 8.557, 25.276], [3.095, 6.455, 14.951], [8.431, 4.562, 23.698], [1.43, 1.837, 23.879], [1.421, 9.809, 23.691], [4.278, 0.399, 19.796], [6.678, 9.849, 25.647], [7.088, 1.349, 17.225], [4.931, 9.81, 23.692], [10.18, 4.596, 25.655], [1.423, 10.392, 21.503], [3.176, 2.15, 25.704], [8.371, 0.138, 20.248], [0.186, 8.647, 21.461], [4.921, 4.56, 23.698], [4.925, 3.303, 25.279], [9.996, 0.593, 22.127], [6.676, 4.596, 25.649], [3.277, 4.925, 19.226], [0.939, 0.036, 17.405], [1.16, 3.771, 21.63], [5.009, 5.558, 20.073], [8.424, 7.086, 23.887], [10.178, 0.718, 24.171], [6.676, 2.156, 25.7], [1.426, 8.553, 25.276], [6.676, 0.721, 24.172], [3.178, 7.404, 25.707], [10.175, 9.847, 25.646], [8.427, 1.837, 23.884], [3.414, 3.264, 18.146], [2.987, 5.769, 22.076], [1.428, 3.302, 25.277], [1.426, 4.558, 23.696], [8.895, 3.452, 13.412], [3.069, 0.266, 17.404], [0.319, 2.944, 15.174], [1.545, 3.599, 16.696], [7.451, 10.376, 14.821], [3.274, 2.434, 15.518], [2.479, 5.519, 17.428], [1.602, 10.303, 19.442], [9.799, 6.117, 19.11], [4.514, 7.081, 15.594], [6.595, 0.785, 22.094], [3.595, 0.288, 13.74], [1.656, 0.123, 15.46], [6.608, 2.323, 12.098], [7.882, 5.161, 16.569], [5.337, 8.044, 14.353], [7.712, 10.45, 16.558], [8.378, 7.44, 20.652], [3.33, 9.012, 18.818], [3.457, 8.741, 11.44], [2.279, 7.023, 19.53], [3.364, 0.737, 15.436], [5.074, 8.464, 19.86], [5.465, 5.797, 16.098], [5.66, 10.008, 13.576], [6.993, 3.348, 21.143], [8.72, 4.945, 17.999], [8.644, 5.191, 21.229]]}, "structure_after_r2SCAN": {"cell_angstrom": [10.5, 10.5, 31.0], "elements": "O O Si O O O O O O Si Si O Si Si Si O O O Si O O O Si O O O Si Si O O Si O O O Si O Si O O Si O O O O O Si O Si O Si Si O O Si Si Si O O O O O Si O O O O Si Si O O O O Hf Hf O Hf O O Hf O Hf O O Hf Hf O Hf O Hf O O O O O O Hf O O O O O Hf O Hf O O Hf Hf O O Hf O O O O O O O O O Hf O O O O Hf O O Hf Hf Hf O O Hf O Hf Hf O O O O O Hf O O O O Yb O O O O O Tc O O O O O O Tc O Yb O O Tc O O Yb O Tc Yb", "tags": "1000010001111101010001000001111010010001110111011001110010010001001010101112121211112221212222111111221111212121222121221211221211112222222211221111111111111111111111111111", "positions_angstrom": [[5.211, 4.391, 10.271], [2.27, 1.735, 8.483], [4.449, 5.534, 6.286], [8.019, 7.15, 5.293], [8.524, 3.012, 6.517], [1.133, 7.684, 10.427], [5.318, 6.712, 5.545], [0.569, 9.319, 8.733], [6.514, 10.289, 7.783], [3.232, 0.889, 9.581], [1.824, 8.406, 11.709], [5.593, 8.57, 9.627], [0.076, 3.218, 13.672], [0.843, 0.936, 11.541], [6.81, 8.898, 8.601], [6.44, 10.35, 11.548], [5.598, 1.404, 5.92], [8.314, 9.044, 9.23], [6.651, 0.181, 6.185], [6.735, 7.722, 7.491], [9.37, 0.597, 7.937], [7.489, 9.349, 17.302], [8.494, 4.187, 7.63], [1.124, 5.967, 8.408], [9.398, 8.479, 6.984], [2.342, 7.92, 7.262], [1.857, 1.486, 6.895], [9.032, 2.561, 9.928], [4.793, 1.248, 10.067], [2.014, 4.898, 19.664], [7.682, 3.557, 12.341], [7.057, 4.287, 8.33], [1.864, 7.06, 12.709], [2.818, 5.676, 6.191], [5.484, 4.293, 8.675], [1.081, 4.502, 13.232], [4.62, 2.615, 6.418], [8.17, 0.663, 5.748], [8.886, 5.684, 7.214], [4.454, 7.805, 10.487], [0.965, 9.8, 11.977], [5.302, 6.793, 11.449], [1.88, 10.378, 6.663], [2.324, 1.131, 10.905], [10.16, 1.482, 10.489], [1.862, 6.389, 9.785], [4.791, 5.529, 7.881], [2.118, 5.432, 12.398], [4.484, 8.278, 16.866], [1.972, 9.331, 7.897], [1.638, 6.504, 6.942], [8.573, 3.71, 10.99], [0.57, 1.89, 12.822], [5.18, 5.195, 11.713], [9.27, 1.555, 6.613], [6.573, 7.714, 5.871], [3.423, 6.858, 9.639], [0.367, 1.914, 6.336], [4.869, 4.063, 5.686], [7.573, 1.72, 9.766], [4.868, 2.918, 8.02], [9.285, 6.987, 6.331], [3.149, 9.836, 8.889], [6.542, 4.741, 12.531], [9.59, 3.572, 8.658], [6.321, 9.27, 5.398], [6.335, 1.259, 10.779], [9.541, 9.507, 8.24], [3.732, 4.997, 12.499], [3.066, 2.214, 6.098], [1.761, 5.164, 10.825], [0.346, 6.641, 5.94], [3.325, 2.107, 19.073], [9.166, 9.559, 21.302], [4.318, 3.691, 20.366], [3.725, 1.071, 23.898], [9.78, 10.852, 16.81], [8.974, 10.163, 23.419], [5.453, 10.313, 21.208], [7.223, 7.758, 25.432], [1.332, 6.908, 17.857], [1.404, 8.803, 17.387], [3.4, 9.139, 21.135], [8.811, 2.135, 21.142], [10.724, 6.319, 23.909], [3.72, 4.945, 25.383], [8.978, 3.654, 25.006], [10.239, 3.671, 21.122], [5.476, 8.906, 25.003], [7.146, 6.229, 21.763], [1.976, 7.435, 23.617], [5.473, 2.19, 23.612], [5.475, 7.437, 23.614], [3.722, 10.195, 25.366], [10.797, 5.5, 16.738], [5.796, 4.631, 21.296], [7.126, 9.057, 21.552], [3.812, 0.936, 21.92], [1.548, 2.261, 17.826], [0.57, 6.176, 21.775], [10.723, 7.757, 25.432], [3.724, 6.318, 23.909], [7.904, 5.906, 18.925], [2.189, 7.526, 21.245], [5.277, 0.552, 15.564], [2.08, 2.304, 20.694], [7.224, 6.321, 23.906], [6.926, 7.541, 20.182], [10.728, 2.504, 25.426], [9.113, 3.651, 17.994], [8.974, 8.909, 25.004], [3.412, 6.817, 14.75], [8.979, 4.913, 23.426], [1.978, 2.189, 23.607], [1.97, 10.16, 23.419], [4.736, 0.741, 19.527], [7.227, 10.201, 25.375], [7.313, 1.569, 17.153], [5.48, 10.162, 23.42], [10.729, 4.947, 25.383], [1.952, 10.755, 21.284], [3.724, 2.501, 25.432], [8.913, 0.53, 19.989], [0.708, 9.004, 21.252], [5.47, 4.911, 23.427], [5.474, 3.654, 25.007], [10.533, 0.97, 21.865], [7.225, 4.948, 25.377], [3.807, 5.239, 18.905], [1.293, 0.336, 17.3], [1.645, 4.127, 21.388], [5.501, 5.964, 19.788], [8.973, 7.438, 23.615], [10.726, 1.07, 23.899], [7.224, 2.507, 25.428], [1.975, 8.904, 25.004], [7.224, 1.072, 23.9], [3.727, 7.755, 25.435], [10.724, 10.199, 25.374], [8.976, 2.189, 23.612], [3.838, 3.57, 17.824], [3.538, 6.146, 21.831], [1.977, 3.653, 25.005], [1.975, 4.909, 23.424], [8.912, 3.449, 13.443], [3.408, 0.518, 17.167], [0.418, 3.027, 15.21], [1.856, 3.856, 16.495], [7.803, 10.595, 14.792], [3.416, 2.658, 15.207], [2.852, 5.824, 17.18], [2.064, 10.653, 19.255], [10.304, 6.181, 18.995], [4.836, 7.285, 15.486], [7.139, 1.147, 21.829], [3.868, 0.42, 13.537], [1.917, 0.331, 15.305], [6.655, 2.253, 12.132], [8.279, 5.698, 16.287], [5.745, 8.274, 14.336], [8.06, 10.725, 16.521], [8.903, 7.853, 20.326], [3.774, 9.332, 18.676], [3.434, 8.728, 11.415], [2.739, 7.34, 19.304], [3.594, 0.957, 15.192], [5.572, 8.85, 19.649], [5.689, 5.922, 15.96], [6.007, 10.263, 13.554], [7.526, 3.737, 20.908], [9.106, 5.305, 17.685], [9.18, 5.589, 20.917]]}, "run_times": ["melt and quench of 2 cells with the learned potential PET-MAD, 64 runs (172 atoms): 3,918 to 6,129 s each on 4 vCPUs (AMD EPYC).", "r²SCAN relaxation in VASP, 125 runs (172 atoms): 1,512 to 23,569 s each on 16 vCPUs (AMD EPYC, Intel Xeon).", "HSE06 single point in VASP, 4 runs (172 atoms): 1,584 to 2,868 s each on 16 vCPUs (AMD EPYC).", "r²SCAN relaxation in VASP, with no result as it passed its time limit, 2 runs: 24,004 s each on 16 vCPUs (AMD EPYC)."]}